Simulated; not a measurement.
{"material": "5 layers of BN, stacked as Ab Ca Bc Ab Ba", "series": ["5 layers of BN: the stacking changes"], "method": "Plane-wave PAW DFT in VASP, with static nuclei and a dipole correction, for a free-standing stack. It's relaxed in r²SCAN+rVV10 at 550 eV and 15×15 k-points, and again in each of rev-vdW-DF2, optB86b-vdW and LDA, on that method's own lattice. The lattice is the lone layer's. HSE06-D3(BJ) gives single points on the r²SCAN+rVV10 structures, at 450 eV and 12×12 k-points. Levels are generalised Kohn–Sham ones, on the mesh and the lines of symmetry, or for HSE06 on its mesh and at the main method's edges and valleys. Spin–orbit coupling is left out unless it's named, and starts with spin were tried in r²SCAN+rVV10. Each layer's type of structure is assumed, and it may never have been made in that form. The stacking is chosen, and keeps its threefold symmetry. It needn't be the lowest. The FFT grids are set by hand, so that compared runs share them, and VASP warns wherever one is under its accurate size.", "definitions": "A stacking's letters are its planes' sites from the bottom, with capitals for the anions and a space between layers. Two layers are parallel if the sites run the same way from the first plane of each to its second. The binding energy is against the layers alone on the same lattice, per area of one interface, and a spacing is between the facing planes of atoms. The potential's step is the electrostatic potential in the vacuum above less that below, and so is positive where the dipole points up. An electron's vacuum level is that much higher below than above. The polarisation is the dipole per area, which is ε₀ times the step. The moved electrons are those that cross the middle of a gap as the layers are put together.", "known_errors": ["Against measurements, r²SCAN+rVV10's mean absolute error, as a share of their mean, is 16% for the steps of BN's and four dichalcogenides' parallel stacks of 2 to 6 layers (chiefly Wang et al., arXiv:2108.07659, and Cao et al., arXiv:2407.20303; 14 values, mostly too low; 18% in changes between like cases, with 13 of 16 the right way; mark met); 0.3% for hexagonal layers' lattice constants, against their bulk crystals' (11 values, mostly too high; 2.2% in changes between like cases, with 53 of 53 the right way; mark met); 1.6% for the distances between layers' middles, against their bulk crystals' (13 values, mostly too high; 3.4% in changes between like cases, with 67 of 67 the right way; mark met). The marks are our own, and were set beforehand.", "r²SCAN+rVV10's steps are 10% off measured ones in bilayers and 20% in thicker stacks, for BN and dichalcogenides. It puts MoS₂'s above those of WS₂, MoSe₂ and WSe₂, where the one study of all four puts it lowest.", "The LDA has no long-range dispersion. Its binding energies in an early sample of bilayers differ from r²SCAN+rVV10's by 34% (144 cases, mostly below, and 50% at worst).", "Band edges and gaps weren't checked against measurements. These methods' gaps, HSE06's included, are usually under a free layer's quasiparticle gap."], "layers": [{"layer": "BN", "structure": "a flat honeycomb", "r²SCAN+rVV10": {"own_lattice_constant_A": 2.498, "strain_percent": 0.0, "size_of_its_own_step_V": 0.0}}], "each_layer_against_the_one_below": ["parallel", "parallel", "parallel", "antiparallel"], "lattice_constant_A": {"r²SCAN+rVV10": 2.498, "rev-vdW-DF2": 2.509, "optB86b-vdW": 2.51, "LDA": 2.489}, "binding_energy_meV_per_A2": {"r²SCAN+rVV10": 21.48, "LDA": 10.22}, "spacings_from_the_bottom_A": {"r²SCAN+rVV10": [3.277, 3.264, 3.261, 3.285], "rev-vdW-DF2": [3.272, 3.261, 3.258, 3.285], "optB86b-vdW": [3.258, 3.25, 3.247, 3.271], "LDA": [3.227, 3.233, 3.229, 3.248]}, "potential's_step_mV": {"r²SCAN+rVV10": -368.9, "rev-vdW-DF2": -421.2, "optB86b-vdW": -435.1, "LDA": -446.8, "HSE06-D3(BJ)": -349.9}, "methods_agree_on_its_sign": "yes", "polarisation_pC_per_m": {"r²SCAN+rVV10": -3.266, "rev-vdW-DF2": -3.729, "optB86b-vdW": -3.852, "LDA": -3.956, "HSE06-D3(BJ)": -3.098}, "rise_of_the_mean_potential_at_the_atoms_from_each_layer_to_the_next_mV": {"r²SCAN+rVV10": [-93.9, -122.4, -123.2, -26.9], "rev-vdW-DF2": [-108.1, -140.2, -139.8, -30.8], "rev-vdW-DF2 with spin–orbit coupling": [-108.1, -140.2, -139.8, -30.8], "optB86b-vdW": [-117.8, -144.9, -143.7, -25.9], "LDA": [-131.8, -147.7, -145.2, -19.6], "HSE06": [-91.2, -116.8, -117.0, -22.5]}, "electrons_moved_up_across_each_gap_1e12_per_cm2": {"r²SCAN+rVV10": [2.94, 3.2, 3.23, 0.14]}, "gap_eV": {"r²SCAN+rVV10": 4.665, "rev-vdW-DF2": 4.019, "rev-vdW-DF2 with spin–orbit coupling": 4.019, "optB86b-vdW": 4.025, "LDA": 3.884, "HSE06": 5.411}, "valence_and_conduction_edges_against_the_vacuum_above_eV": {"r²SCAN+rVV10": [-6.095, -1.429], "rev-vdW-DF2": [-6.04, -2.021], "rev-vdW-DF2 with spin–orbit coupling": [-6.04, -2.021], "optB86b-vdW": [-6.009, -1.984], "LDA": [-6.134, -2.25], "HSE06": [-6.625, -1.214]}, "their_places": {"r²SCAN+rVV10": ["0.95 of the way from Γ to K, with 0%, 0%, 1%, 38% and 61% on the layers from the bottom", "M, with 29%, 40%, 23%, 8% and 1% on the layers from the bottom"], "rev-vdW-DF2 with spin–orbit coupling": ["0.95 of the way from Γ to K, with 0%, 0%, 1%, 37% and 63% on the layers from the bottom", "M, with 34%, 40%, 20%, 6% and 1% on the layers from the bottom"], "HSE06": ["0.95 of the way from Γ to K, with 0%, 0%, 1%, 38% and 61% on the layers from the bottom", "M, with 29%, 39%, 23%, 8% and 1% on the layers from the bottom"]}, "r²SCAN+rVV10_structure": {"cell_A": [[2.1632, -1.2489, 0.0], [2.1632, 1.2489, 0.0], [0.0, 0.0, 27.0]], "fractional_positions": {"N": "0.0000 0.0000 0.2577; 0.6667 0.6667 0.3791; 0.3333 0.3333 0.5000; 0.0000 0.0000 0.6208; 0.3333 0.3333 0.7425", "B": "0.3333 0.3333 0.2577; 0.0000 0.0000 0.3791; 0.6667 0.6667 0.5000; 0.3333 0.3333 0.6208; 0.0000 0.0000 0.7424"}}, "run_times": ["r²SCAN+rVV10 relaxation in VASP, 3 runs (2 atoms): 38 to 86 s each on 8 vCPUs (AMD EPYC).", "r²SCAN+rVV10 relaxation in VASP (10 atoms): 431 s on 16 vCPUs (AMD EPYC).", "r²SCAN+rVV10 single point and bands in VASP (10 atoms): 127 s on 32 vCPUs (AMD EPYC).", "rev-vdW-DF2 relaxation in VASP, 3 runs (2 to 10 atoms): 40 to 478 s each on 8 vCPUs (AMD EPYC).", "rev-vdW-DF2 single point and bands in VASP (10 atoms): 99 s on 16 vCPUs (AMD EPYC).", "rev-vdW-DF2 single point and bands with spin–orbit coupling in VASP (10 atoms): 360 s on 32 vCPUs (AMD EPYC).", "optB86b-vdW relaxation in VASP, 3 runs (2 to 10 atoms): 53 to 533 s each on 8 vCPUs (AMD EPYC).", "optB86b-vdW single point and bands in VASP (10 atoms): 111 s on 16 vCPUs (Intel Xeon).", "LDA relaxation in VASP, 3 runs (2 to 10 atoms): 17 to 283 s each on 8 vCPUs (AMD EPYC).", "LDA single point and bands in VASP (10 atoms): 74 s on 16 vCPUs (AMD EPYC).", "r²SCAN+rVV10 single points with spin in VASP (10 atoms): 539 s on 16 vCPUs (AMD EPYC).", "r²SCAN+rVV10 single points of the layers, together and alone, in VASP (10 atoms): 329 s on 16 vCPUs (AMD EPYC).", "HSE06-D3(BJ) single point in VASP (10 atoms): 424 s on 32 vCPUs (Intel Xeon)."]}